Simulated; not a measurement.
{"formula": "CuCoHfS4", "space_group": "Imma", "property": "electric field gradients and quadrupole couplings", "method": {"name": "r²SCAN", "program": "dft", "known_error": "In our tests on 74 crystals, 83 quadrupole couplings of various elements lay typically 10% from the measured ones, and within 25% four times in five, though small ones can be far off."}, "notes": ["The gradients are for atoms at rest. Vzz is the tensor's principal value of largest size. A coupling is the size of eQVzz/h, for the isotope's tabulated quadrupole moment Q (Stone, IAEA, INDC(NDS)-0833, 2021). A site's number counts its element's sites in the structure's order.", "Spin–orbit coupling is left out, which can move the gradients at and beside Hf. In our tests it moved some heavy elements' by next to nothing, and Bi's in Bi₂Se₃ by over half.", "The remaining notes are on the crystal's structure and ground state.", "r²SCAN puts Cu's and Ag's filled d levels too high, so such a compound's gap is typically 0.6 to 1.1 eV too narrow, and can close."], "caution": "Some of these results are doubtful; see the notes after them.", "structure": {"cell": {"a": 7.086, "b": 7.061, "c": 9.896}, "sites": [["Cu", "4e", 0, 0.25, 0.619], ["Co", "4a", 0, 0, 0], ["Hf", "4c", 0.25, 0.25, 0.25], ["S", "8h", 0, -0.0011, 0.2362], ["S", "8i", 0.2192, 0.25, 0.9957]], "relaxed_in": "r²SCAN", "starting_structure": "a guess, made by putting other elements into a known structure and scaling its cell"}, "values": {"sites": {"Cu": {"Vzz_1e21_V_per_m2": 3.01, "asymmetry": 0.97, "Vzz_axis": "along b", "isotope": "63Cu", "quadrupole_coupling_size_MHz": 16.0, "highest_NQR_line_MHz": 9.16}, "Co": {"Vzz_1e21_V_per_m2": -1.13, "asymmetry": 0.03, "isotope": "59Co", "quadrupole_coupling_size_MHz": 11.5, "highest_NQR_line_MHz": 2.46}, "Hf": {"Vzz_1e21_V_per_m2": 8.02, "asymmetry": 0.02, "isotope": "177Hf", "quadrupole_coupling_size_MHz": 653, "highest_NQR_line_MHz": 140}, "S1": {"Vzz_1e21_V_per_m2": 7.52, "asymmetry": 0.52, "isotope": "33S", "quadrupole_coupling_size_MHz": 12.6, "highest_NQR_line_MHz": 6.58}, "S2": {"Vzz_1e21_V_per_m2": -9.61, "asymmetry": 0.09, "isotope": "33S", "quadrupole_coupling_size_MHz": 16.1, "highest_NQR_line_MHz": 8.08}}}, "ground_state": {"method": "r²SCAN", "program": "dft", "energy_above_hull_meV_per_atom": 54, "magnetic_order": "none"}, "notes_on_the_results": {"notes": ["By Löwdin's projections, Cu's d orbitals hold 9.73 electrons, and dxy + dx²−y² − (dxz + dyz)/2 − dz² is +0.02, with z along the axis of Vzz. These counts move charge from anions to cations, so they compare only between sites with like neighbours, and to about 0.03 electron. A positive imbalance makes Vzz more positive, but uneven p orbitals, which aren't counted, often outweigh it.", "Where the asymmetry is near 1, Vzz's sign and axis say little."]}, "run_times": {"this_property": ["r²SCAN single point with electric field gradients (14 atoms, 180 k-points): 30 s on 4 vCPUs (AMD EPYC).", "r²SCAN single point (14 atoms, 180 k-points): 42 s on 4 vCPUs (AMD EPYC).", "Together these used 4.8 vCPU-minutes."]}}